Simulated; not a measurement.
{"step": "CH3OH* → CH3* + OH*", "covered_by": "CO*, 10 in the cell, or 9.8 a nm²", "face": "Ru(0001)", "about": "Part of a network of reactions for the thermal atomic layer deposition of Ru on itself. The slab was cut from the crystal at rev-vdW-DF2's lattice (a = 2.711, c = 4.276 Å), and is 6.4 Å thick, with its lowest 50% of atoms held. In rev-vdW-DF2's tests of this slab with Cl, CO and an adatom, a finer k-mesh than the energies' moved an energy of adsorption by up to 0.01 eV (0.5%), a wider cell (where the site was the same) by 0.01 eV (0.6%), and more held layers by 0.07 eV (3.3%), where the percentages are of those energies' mean size.", "method": "Plane-wave PAW DFT in our DFT code. rev-vdW-DF2 made the structures and vibrations, from starts that learned potentials proposed, and r²SCAN+rVV10, optB88-vdW and RPBE are single points on those structures. optB88-vdW is close kin to rev-vdW-DF2, so their agreement shows little. RPBE has no dispersion, so it binds large fragments too weakly, to the slab and to each other. A star marks what is adsorbed. Energies are electronic, with no zero-point energy unless they say so. PET-MAD ran with D3 dispersion. The slab is Ru64, with its lowest 32 atoms held, in a cell of 1.02 nm² by 22.5 Å, with a dipole correction. Its k-mesh is 2×2 shifted for structures and 3×3 shifted for energies, which are extrapolated from a Gaussian smearing of 0.2 eV. Each energy had a search for lower electronic states. rev-vdW-DF2's also tested for a magnet, and the other methods have spin only where it found one. In a bond or a structure the slab's atoms are marked (s) and the layer's (l), and z is from the slab's highest atom under the layer alone. Atoms count as bonded within 1.22 times the sum of their covalent radii plus 0.1 Å, and hollows of different stacking aren't told apart. Wavenumbers are with the slab held still, so by the reduced mass the stretch of a bond to one of its atoms is too low, by up to about half where that atom is much the lighter. The layer is held still too, so the stretch of a heavy atom's bond to one of its light atoms can be several times too low. The layer's copies are spectators, and whatever the equation names is added to them. Every structure has that same count, which stay whole on the slab but are arranged anew, and its energy is taken against the layer alone, as its own search arranged it, which needn't be the lowest way. What is added can squeeze the spectators into the rest of a small cell, which can cost more than on a wide face at this coverage. Only a metal atom that is added, bare or in a complex, may bond to spectators, and not if one of its ligands is their like. Any other bond to one counts as another species, and so as another step. Whether such a layer would form, or last at a process's temperature, isn't tested here. Each reactant and product is at its lowest found, in a cell of its own with the whole layer.", "the_layer_alone_in_rev-vdW-DF2": {"copies_by_their_bonds": {"C to 3 Ru": 7, "C to 1 Ru": 3}}, "search": "The learned potential PET-MAD began 18 scans and 40 guesses with the bonds half made, tried tops in 112 further arrangements of the spectators, and refined the lowest. DFT tried 2 of its lowest paths, and a lower one may exist. Moves between sites, of the spectators too, are taken to be faster than the step.", "known_errors": ["Against 15 barriers of small molecules on Ru, Rh, Ir and NiAl, derived from measurements (three are those of functionals that match molecular beams, one of them RPBE), the mean absolute error was 0.41 eV (46% of the mean size) in rev-vdW-DF2, 0.50 (55%) in r²SCAN+rVV10, 0.35 (39%) in optB88-vdW and 0.16 (18%) in RPBE. On average rev-vdW-DF2 put the 7 from the gas 0.56 eV (77%) too low, the 5 splittings on the surface 0.29 eV (31%) too low and the 3 recombinations 0.28 eV (22%) too high. In rev-vdW-DF2, 29 differences between them of over 0.2 eV (0.87 on average) were 58% off, and 86% had the right sign. So rev-vdW-DF2 missed our pass mark (0.2 eV and 25%, with differences under 50% off and 85% right in sign). RPBE met it. Trends between faces are barely tested. No measured case had a halogen, a precursor or a large ligand, or was on Mo or a silicide.", "That check is of clean faces. Among spectators only two values were checked, water's binding among O on Ru and CO's barrier to burning among O on Rh (with 0.44 of a layer, against the measured 0.5), and the mean absolute error was 0.18 eV (20% of the mean size) in rev-vdW-DF2, 0.33 (37%) in r²SCAN+rVV10, 0.18 (21%) in optB88-vdW and 0.27 (30%) in RPBE. These are too few for a pass.", "A lower arrangement may exist. A fragment that is no step's reactant has seldom had such a start.", "Of 161 random states and tops on covered faces, a search twice as long from another seed found one lower by over 0.1 eV for 29 (18%), by 1.12 eV at most, and only a higher one for 25. It found one for 1 of the 2 that had none.", "In 14 random cases with no spin in the narrower cells, VASP's r²SCAN+rVV10 gave the saddles' heights over their two ends within 0.008 eV of this program's on average (1.0% of their mean size), and 0.04 eV at worst."], "outcome": "The top is a saddle that was converged on DFT's forces, with a negative curvature along its mode. DFT relaxations from its two sides gave the structures before and after it. Those could stop at 0.05 eV/Å, so either may be a shelf and no true minimum.", "top_above_the_reactants_eV": {"covered": {"rev-vdW-DF2": 2.11, "r²SCAN+rVV10": 2.04, "optB88-vdW": 2.04, "RPBE": 2.13, "range": "0.09 eV, 4% of their mean size (0.07 eV without RPBE)"}, "clean": {"rev-vdW-DF2": 1.68, "r²SCAN+rVV10": 1.83, "optB88-vdW": 1.67, "RPBE": 1.82}}, "top_above_the_free_molecule_eV": {"covered": {"rev-vdW-DF2": 1.06, "r²SCAN+rVV10": 0.83, "optB88-vdW": 0.92, "RPBE": 2.21, "range": "1.38 eV, 110% of their mean size (0.23 eV without RPBE)", "signs": "agree"}, "clean": {"rev-vdW-DF2": 0.92, "r²SCAN+rVV10": 0.91, "optB88-vdW": 0.88, "RPBE": 1.7}}, "top_above_the_products_eV": {"covered": {"rev-vdW-DF2": 2.41, "r²SCAN+rVV10": 2.54, "optB88-vdW": 2.24, "RPBE": 2.07, "range": "0.47 eV, 20% of their mean size (0.30 eV without RPBE)"}, "clean": {"rev-vdW-DF2": 2.64, "r²SCAN+rVV10": 2.95, "optB88-vdW": 2.5, "RPBE": 2.38}}, "reaction_energy_eV": {"covered": {"rev-vdW-DF2": -0.3, "r²SCAN+rVV10": -0.5, "optB88-vdW": -0.21, "RPBE": 0.06, "range": "0.56 eV, 209% of their mean size (0.29 eV without RPBE)", "signs": "differ, but only by RPBE's"}, "clean": {"rev-vdW-DF2": -0.96, "r²SCAN+rVV10": -1.12, "optB88-vdW": -0.83, "RPBE": -0.56}}, "rise_of_the_top_from_the_clean_face_eV": {"rev-vdW-DF2": 0.13, "r²SCAN+rVV10": -0.08, "optB88-vdW": 0.04, "RPBE": 0.51, "range": "0.59 eV, 311% of their mean size (0.21 eV without RPBE)", "signs": "differ"}, "rates": {"about": "By transition-state theory, at kT/h over the highest in free energy of the top and the two sides, with no tunnelling, diffusion or count of equivalent paths. Where two fragments meet, a constant is per site, and is to be multiplied by both coverages. The adsorbate's atoms vibrate harmonically on a rigid slab, with imaginary modes and those under 50 cm⁻¹ raised to that, which understates the entropy of what is loosely bound. They leave out the layer's own vibrations and the entropy of its arrangements.", "°C": [200, 300, 400], "forward": {"rev-vdW-DF2_zero_point_change_to_the_top_eV": -0.17, "rev-vdW-DF2_prefactor_over_the_top_at_300_°C_per_s": "5.0e+13", "log10_rate_constant_per_s": {"rev-vdW-DF2": [-7.1, -3.3, -0.7], "r²SCAN+rVV10": [-6.3, -2.7, -0.1], "optB88-vdW": [-6.3, -2.7, -0.1], "RPBE": [-7.3, -3.5, -0.8], "range": [1.0, 0.8, 0.7], "range_without_RPBE": [0.8, 0.6, 0.6]}}, "backward": {"rev-vdW-DF2_zero_point_change_to_the_top_eV": 0.0, "rev-vdW-DF2_prefactor_over_the_top_at_300_°C_per_s": "9.5e+13", "log10_rate_constant_per_s": {"rev-vdW-DF2": [-11.7, -7.2, -4.0], "r²SCAN+rVV10": [-13.1, -8.3, -5.0], "optB88-vdW": [-10.0, -5.7, -2.7], "RPBE": [-8.2, -4.2, -1.5], "range": [4.9, 4.1, 3.5], "range_without_RPBE": [3.1, 2.6, 2.3]}}, "from_the_gas": {"about": "Of an ideal gas that is trapped at every collision, and then either leaves or takes this step, on 15 sites a nm². It assumes a free way to where the path begins, which may be a ready hole in the layer, so the real chance may be orders of magnitude lower.", "collisions_per_site_and_s_at_10_Pa": [14000.0, 13000.0, 12000.0], "log10_chance_per_collision_if_the_way_in_is_free": {"rev-vdW-DF2": [-14.0, -12.0, -10.5], "r²SCAN+rVV10": [-11.6, -10.0, -8.8], "optB88-vdW": [-12.6, -10.8, -9.5], "RPBE": [-26.3, -22.2, -19.2], "range": [14.7, 12.2, 10.4], "range_without_RPBE": [2.4, 2.0, 1.7]}}}, "in_rev-vdW-DF2": {"apart": {"CH3OH*": "O to 1 Ru", "CH3*": "C to 3 Ru", "OH*": "O to 3 Ru"}, "along_the_path": {"before": {"eV_against_the_top_on_the_structures_mesh": -1.86, "parting_C1–O5_Å": 1.46, "bonded": "O to 1 Ru"}, "top": {"eV_against_the_top_on_the_structures_mesh": 0.0, "parting_C1–O5_Å": 2.33, "bonded": "O to 2 Ru"}, "after": {"eV_against_the_top_on_the_structures_mesh": -2.14, "parting_C1–O5_Å": 3.34, "bonded": "C to 3 Ru; O to 2 Ru"}}, "at_the_top": {"bonds_to_the_slab_Å": {"O5–Ru(s)": [2.12, 2.32]}, "own_bonds_Å": {"C1–H2": 1.08, "C1–H3": 1.09, "C1–H4": 1.09, "O5–H6": 0.98}, "bader_charge_e": -0.14, "bader_charges_e": {"C1": -0.01, "H2": 0.1, "H3": 0.1, "H4": 0.1, "O5": -0.98, "H6": 0.56}, "work_function_eV": {"the_layer_alone": 6.91, "with_it": 6.32}, "moment_of_the_cell_μB": 0.4, "wavenumbers_cm-1": "402i 83 108 121 179 241 364 489 549 657 749 985 1360 1376 3042 3220 3234 3499", "to_the_nearest_spectators_Å": ["H4–O(l) 2.39", "H2–O(l) 2.42", "H6–O(l) 2.57"], "structure_Å": "C1 0.00 0.00 3.06; H2 0.13 1.05 2.80; H3 -0.78 -0.25 3.77; H4 0.84 -0.68 2.93; O5 -1.69 -0.83 1.70; H6 -1.66 -1.70 2.16; Ru(s) -3.19 -0.52 -0.04; Ru(s) -0.57 -0.52 -0.08; O(l) 0.84 -3.07 2.98; O(l) 0.77 3.37 2.67; O(l) -1.91 -4.23 2.54"}}, "notes": ["The top's structure and vibrations were found without spin. Its single point has spin, which lowers it by 0.03 eV in rev-vdW-DF2."], "run_times": ["a search for a fragment's layers with the learned potential PET-MAD (104 atoms): 2,716 s on 16 vCPUs (AMD EPYC).", "anneals by molecular dynamics, and relaxations with a learned potential, and not DFT (84 atoms): 67 s on one shared H100.", "relaxations with a learned potential, and not DFT (84 atoms): 2 s on one shared H100.", "rev-vdW-DF2 relaxation of a slab in our DFT code, 4 runs (84 atoms): 60 to 220 s each on 16 vCPUs (AMD EPYC, Intel Xeon).", "rev-vdW-DF2 single point on a slab in our DFT code, with a search for lower electronic states, 3 runs (84 to 90 atoms): 22 to 795 s each on 16 vCPUs (AMD EPYC).", "a search for a fragment's poses with the learned potential PET-MAD (70 atoms): 134 s on 16 vCPUs (AMD EPYC).", "a search for a step's saddles with the learned potential PET-MAD, 2 runs (70 to 90 atoms): 1,470 to 2,324 s each on 16 vCPUs (AMD EPYC).", "a search for a fragment's poses among spectators with the learned potential PET-MAD (90 atoms): 327 s on 16 vCPUs (Intel Xeon).", "rev-vdW-DF2 search for a saddle and its ends in our DFT code, with the learned potential PET-MAD choosing the steps (90 atoms): 3,492 s on 16 vCPUs (AMD EPYC).", "r²SCAN+rVV10 single point on a slab in our DFT code, with a search for lower electronic states, 2 runs (84 to 90 atoms): 137 to 854 s each on 16 vCPUs (AMD EPYC, Intel Xeon).", "optB88-vdW single point on a slab in our DFT code, with a search for lower electronic states, 2 runs (84 to 90 atoms): 42 to 231 s each on 16 vCPUs (AMD EPYC).", "RPBE single point on a slab in our DFT code, with a search for lower electronic states, 2 runs (84 to 90 atoms): 32 to 146 s each on 16 vCPUs (AMD EPYC).", "rev-vdW-DF2 force constants of an adsorbate by finite differences in our DFT code (90 atoms): 496 s on 16 vCPUs (AMD EPYC)."]}